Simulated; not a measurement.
{"formula": "FePS3", "space_group": "C2/m", "property": "a calculation that gave no result", "of": "the optical frequencies, with the atoms that move in each", "method": {"name": "lattice dynamics at Γ, starting from the crystal as relaxed in r²SCAN", "program": "our DFT code", "in_general": "The harmonic frequencies at the zone centre of the primitive cell are calculated in the ground state's own method and magnetic order, for a metal or an insulator. They leave out the longitudinal shift, anharmonicity and the rest of the zone, so they can't show that a crystal is stable. Against 15 or more crystals' measurements, r²SCAN's and HSE06's highest frequency was typically 2 or 3% off, more if soft. Our DFT code gives the force constants, or VASP the forces on displaced atoms, from which our own scripts take them. The scripts impose the crystal's symmetry and the acoustic sum rule, and find the modes."}, "notes": ["Its times may leave out other runs that it had begun."], "structure": {"cell": {"a": 5.956, "b": 10.268, "c": 6.963, "beta": 106.69}, "sites": [["Fe", "4g", 0, 0.163, 0], ["P", "4i", 0.4423, 0, 0.8362], ["S", "4i", 0.2482, 0, 0.2373], ["S", "8j", 0.2466, 0.3332, 0.2347]], "relaxed_in": "r²SCAN", "starting_structure": "a measured one from the Crystallography Open Database"}, "notes_on_the_results": {"notes": ["The electrons, or their response, did not reach self-consistency."]}, "run_times": {"this_calculation": ["Our DFT code, r²SCAN finite-difference Γ-point phonons with their ground state, with its SCF unconverged, 2 runs (40 atoms, 36 k-points, spin-polarised): 11 to 21 min each on 16 vCPUs (AMD EPYC)."]}}